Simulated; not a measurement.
{"series": "recombinative desorption, as the reaction changes (crystal: Si₀.₇₅Ge₀.₂₅; face: (001)-2×1; cover of the other sites: H; site: neighbouring atoms of two dimers in one row; site's atoms: Ge and Ge; strain: that of growth on Si)", "what_changes": "the reaction", "about": "These values are gathered from the members' own records, and the series may have further members that aren't given here. A pair of members is compared in the methods that have both. The methods disagree on it if two put it in opposite orders, each by more than any stated margin, and it's otherwise too close to tell if one is within that margin. Signs are counted likewise. A percentage is null where the mean size is within the margin. Agreement between methods doesn't show that they're right.", "quantities": [{"quantity": "the reaction energy, in eV", "methods_and_checks": ["Plane-wave PAW DFT on slabs in the DFT code, with no zero-point terms. A learned potential proposed the structures, r²SCAN+rVV10 converged them, and any other method is a single point on those. This sort of step missed our check against measurements. Against 6 measured barriers to the desorption of H₂ from Si, Ge and diamond, and of HCl and HBr from Ge, with zero-point terms added and the lowest of our mechanisms for each, r²SCAN+rVV10 was off by 0.33 eV on average (15% of their mean size), and too high in 4. On the same structures the error was 0.34 eV (15%) in HSE06-D3(BJ), 0.43 eV (19%) in rev-vdW-DF2, 0.49 eV (21%) in RPBE. Of 8 differences over 0.3 eV between those cases, r²SCAN+rVV10 had the right sign in 8, and was off by 0.63 eV (39%) on average. Most of the references rest on desorption peaks with an assumed prefactor, and are uncertain by about 15%. The largest misses, on diamond, are each for one mechanism. RPBE has no dispersion term, so can put a state that dispersion binds, as it does a large adsorbed molecule, far too high. The methods' agreement is therefore also counted without it."], "members": [{"member": "Cl* + H* → HCl(g), at neighbouring atoms of two dimers in one row (Ge–Cl and Ge–H)", "r²SCAN+rVV10": 2.42, "HSE06-D3(BJ)": 2.45, "rev-vdW-DF2": 2.25, "RPBE": 1.94}, {"member": "H* + H* → H₂(g), at neighbouring atoms of two dimers in one row (Ge–H and Ge–H)", "r²SCAN+rVV10": 1.73, "HSE06-D3(BJ)": 1.79, "rev-vdW-DF2": 1.54, "RPBE": 1.4}], "agreement": {"margin": 0.03, "all methods but RPBE": {"on_each_member's_sign": {"agree": 2, "disagree": 0}, "on_each_pair's_order": {"agree": 1, "disagree": 0}}, "all methods": {"on_each_member's_sign": {"agree": 2, "disagree": 0}, "on_each_pair's_order": {"agree": 1, "disagree": 0}}, "HSE06-D3(BJ) against r²SCAN+rVV10": {"on_each_member's_sign": {"agree": 2, "disagree": 0}, "on_each_pair's_order": {"agree": 1, "disagree": 0}, "mean_difference": 0.045, "mean_absolute_difference_as_percent_of_the_mean_size": 2.2, "mean_absolute_difference_in_changes_between_members_as_percent_of_their_mean_size": 4.3}, "rev-vdW-DF2 against r²SCAN+rVV10": {"on_each_member's_sign": {"agree": 2, "disagree": 0}, "on_each_pair's_order": {"agree": 1, "disagree": 0}, "mean_difference": -0.18, "mean_absolute_difference_as_percent_of_the_mean_size": 8.7, "mean_absolute_difference_in_changes_between_members_as_percent_of_their_mean_size": 2.9}, "RPBE against r²SCAN+rVV10": {"on_each_member's_sign": {"agree": 2, "disagree": 0}, "on_each_pair's_order": {"agree": 1, "disagree": 0}, "mean_difference": -0.405, "mean_absolute_difference_as_percent_of_the_mean_size": 19.5, "mean_absolute_difference_in_changes_between_members_as_percent_of_their_mean_size": 21.7}}}]}